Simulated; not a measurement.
{"formula": "BiMgO2F", "space_group": "P4mm", "property": "refractive index and optical absorption", "method": {"name": "r²SCAN with spin–orbit coupling, by independent particles, with the shift that would give HSE06's gap without the coupling, and without excitons, local fields or phonons", "program": "dft", "known_error": "In our tests it missed 15 measured gaps of compounds of Tl, Pb or Bi by 0.4 eV on average, mostly too low, and eight refractive indices were 4% too high."}, "notes": ["Each transition is smeared by 0.1 eV, which limits how well an onset is placed.", "Local fields would lower the index and the absorption most for light polarised perpendicular to its layers. In our tests on four layered semiconductors, that index less the one within the layers was 0.2 to 0.6 too high, so a large birefringence may be half the real one, and a small one many times too small or of the wrong sign.", "The remaining notes are on the crystal's structure and ground state.", "With spin–orbit coupling a gap in r²SCAN is usually too narrow, so it needn't be nearer the real one than the gap without."], "values": {"refractive_index_at_long_wavelengths": 1.97, "electronic_permittivity": 3.88, "refractive_index_at_589_nm": 2.03, "refractive_index_at_589_nm_by_polarisation": {"across c": 2.09, "along c": 1.91}, "birefringence_at_long_wavelengths": 0.161, "birefringence_at_589_nm": 0.18, "abbe_number": 21, "onset_of_direct_absorption_at_1_per_μm_eV": 3.6, "onset_above_band_gap_eV": 0.41, "onset_of_direct_absorption_at_10_per_μm_eV": 4.31, "direct_absorption_at_589_nm_per_μm": 0, "efficiency_of_an_ideal_solar_cell_0.5_μm_thick_by_direct_absorption_percent": 0.7}, "structure": {"cell": {"a": 3.836, "c": 4.833}, "sites": [["Bi", "1a", 0, 0, 0], ["Mg", "1b", 0.5, 0.5, 0.3704], ["O", "2c", 0.5, 0, 0.236], ["F", "1b", 0.5, 0.5, 0.7643]], "relaxed_in": "r²SCAN", "starting_structure": "a calculated one from the Open Quantum Materials Database"}, "ground_state": {"method": "r²SCAN", "program": "dft", "energy_above_hull_meV_per_atom": 2, "magnetic_order": "none"}, "notes_on_the_results": {"notes": ["Every transition is moved up by 0.77 eV, which without the coupling would make the least direct gap 3.98 eV, as in HSE06. The coupling narrows r²SCAN's least direct gap by 0.38 eV, to 2.83 eV, which the shift makes 3.60 eV. It narrows r²SCAN's band gap by 0.25 eV, and the same change turns the 3.43 eV in HSE06 into 3.19 eV.", "Up to 11 eV, the mean ε₂, smoothed, has peaks of 4.1 at 5.6 eV, 5.1 at 7.4 eV and 5.3 at 8.5 eV.", "Sunlight (AM1.5G) offers 1.1 mA/cm² above the band gap of 3.19 eV, of which a film 500 nm thick on a mirror, with no reflection at its front, absorbs 0.3 by direct transitions. With only the radiative loss of a perfect absorber with that gap, a film's efficiency would be 0.7%. With so indirect a gap a real film also absorbs with a phonon's help, as silicon does, and could be far more efficient.", "Without the coupling, by the same functional and shift, absorption would reach 1 per μm at 3.98 eV, which is 0.55 eV above its band gap of 3.43 eV; the index at 589 nm would be 1.99; the Abbe number would be 25.3; a film's efficiency would be 0.0%.", "The remaining notes are on the crystal's structure and ground state.", "Without spin–orbit coupling, a wide gap in r²SCAN of an oxide of Bi is typically within about 10% of the measured edge of absorption."]}, "run_times": {"this_property": ["r²SCAN single point, 2 runs (5 atoms): 5 s (150 k-points) and 7 s (490 k-points) on 4 vCPUs (AMD EPYC).", "HSE06 single point with band energies (5 atoms, 180 k-points, bands at 4 k-points): 16 s on 16 vCPUs (AMD EPYC).", "r²SCAN+SOC single point with band energies (5 atoms, 150 k-points, with a search for the band edges over many further k-points): 6 s on 16 vCPUs (AMD EPYC).", "r²SCAN+SOC single point with independent-particle optics (5 atoms, 216 k-points, 46,656-point k-mesh for the optics, 32 empty bands): 12 min on 16 vCPUs (AMD EPYC).", "r²SCAN single point with independent-particle optics (5 atoms, 216 k-points, 46,656-point k-mesh for the optics, 16 empty bands): 2.1 min on 16 vCPUs (AMD EPYC).", "r²SCAN single point with independent-particle optics (5 atoms, 200 k-points, 16 empty bands): 16 s on 4 vCPUs (AMD EPYC).", "Together these used 3.8 vCPU-hours."]}}